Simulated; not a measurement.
{"formula": "La2ZnNiO6", "space_group": "C2/m", "property": "effective masses", "method": {"name": "r²SCAN+U without spin–orbit coupling or phonons, as the bare bands' conductivity masses, averaged over each edge's carriers at 300 K", "program": "The DFT code and BoltzTraP2 26.3.1", "known_error": "We have no test on the edges of a gap that may lie between d levels, whose masses depend strongly on the functional and the U."}, "notes": ["A carrier's mass is the harmonic mean over directions.", "The distance to the next band is the least at one k-point, among the states within 0.1 eV of the edge.", "Coordinates of k are in the reciprocal axes of the conventional cell.", "The remaining notes are on the crystal's structure and ground state.", "In a compound of low-spin Fe, Co or Ni without moments, the gap in r²SCAN+U can be too wide as well as too narrow."], "caution": "Some of these results are doubtful; see the notes after them.", "structure": {"cell": {"a": 9.423, "b": 5.426, "c": 5.522, "beta": 125.44}, "sites": [["La", "4i", 0.2491, 0, 0.7453], ["Zn", "2a", 0, 0, 0], ["Ni", "2d", 0, 0.5, 0.5], ["O", "4i", 0.2601, 0, 0.1945], ["O", "8j", 0.0357, 0.2581, 0.2974]], "relaxed_in": "r²SCAN+U (U = 2.4 eV on Ni)", "starting_structure": "a calculated one from the Alexandria database"}, "values": {"electron_mass_mₑ": 0.93, "electron_masses_by_direction_mₑ": {"along b": 0.72, "at 3° from c": 0.89, "at 3° from the normal to the bc plane": 1.4}, "electron_density_of_states_mass_mₑ": 0.97, "effective_density_of_conduction_states_at_300_K_per_cm3": 2.4e+19, "conduction_bottom_at": "zone-boundary point k = (1, 0, 0)", "distance_to_the_next_conduction_band_eV": 1.45, "hole_mass_mₑ": 1.3, "hole_masses_by_direction_mₑ": {"along b": 0.81, "at 5° from c": 1.2, "at 5° from the normal to the bc plane": 3.4}, "hole_density_of_states_mass_mₑ": 3.8, "effective_density_of_valence_states_at_300_K_per_cm3": 1.8e+20, "valence_top_at": "near k = (0.35, 0, −0.46)", "distance_to_the_next_valence_band_eV": 0.0}, "ground_state": {"method": "r²SCAN+U", "program": "dft", "energy_above_hull_meV_per_atom": 2, "magnetic_order": "none"}, "notes_on_the_results": {"notes": ["The gap of these bands, 1.14 eV, is well under HSE06's with spin–orbit coupling, 2.06, but HSE06 can overstate the gaps of such compounds, so either may be the nearer."]}, "run_times": {"this_property": ["r²SCAN+U single point with band energies, 5 runs (10 atoms, 7×7×7 k-mesh): from 10 s (bands at 294 k-points) to 13 s (bands at 150 k-points) on 16 vCPUs (AMD EPYC), summing to 57 s.", "r²SCAN+U single point with band energies (10 atoms, 7×7×7 k-mesh, bands at 1 k-point): 16 s on 4 vCPUs (AMD EPYC).", "BoltzTraP2, band interpolation and Boltzmann transport (10 atoms, 3 bands, 668 irreducible k-points): 9 s on 4 vCPUs (Intel Xeon).", "Together these used 17 vCPU-minutes."]}}